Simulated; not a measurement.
{"formula": "Sr3C3Te", "space_group": "P-6m2", "property": "large polarons", "method": {"name": "r²SCAN, by Fröhlich's model and Feynman's solution of it, from the band masses, the Born charges and the vibrations at Γ", "program": "dft", "known_error": "In our tests on six simple semiconductors and halides, the electrons' coupling lay within 20% of the value that follows from measurements in five (listed by Devreese, arXiv:cond-mat/0004497) and was half of it in CuCl (whose measured phonon we took from memory), and holes, edges of d or f bands and compounds of Pb, Bi or Po weren't tested."}, "notes": ["Spin–orbit coupling is left out. Where an edge is made of the levels of Te, other than s levels, it can change that carrier's mass severalfold, and the other values change with the mass.", "Masses are in electron masses, at the polar phonons' energy from each band edge, and α is the Fröhlich coupling. The model leaves out short-range forces, which can trap a carrier whatever its α.", "The remaining notes are on the crystal's structure and ground state.", "The gap in r²SCAN is typically 20 to 30% too narrow, by our tests.", "With spin–orbit coupling a gap in r²SCAN is usually too narrow, so it needn't be nearer the real one than the gap without."], "caution": "Some of these results are doubtful; see the notes after them.", "structure": {"cell": {"a": 4.425, "c": 10.023}, "sites": [["Sr", "1a", 0, 0, 0], ["Sr", "2h", "1/3", "2/3", 0.2923], ["C", "1e", "2/3", "1/3", 0], ["C", "2i", "2/3", "1/3", 0.1332], ["Te", "1b", 0, 0, 0.5]], "relaxed_in": "r²SCAN", "starting_structure": "a calculated one from the Open Quantum Materials Database"}, "values": {"electron_frohlich_coupling": 2.97, "electron_polaron_binding_meV": 91, "electron_polaron_mass_m_e": 2.1, "hole_frohlich_coupling": 2.15, "hole_polaron_binding_meV": 65, "hole_polaron_mass_m_e": 0.99, "mean_longitudinal_polar_phonon_meV": 29}, "ground_state": {"method": "r²SCAN", "program": "dft", "energy_above_hull_meV_per_atom": 87, "magnetic_order": "none"}, "notes_on_the_results": {"notes": ["ε∞ is 5.40 and ε₀ is 15.5, and 1/ε∞ − 1/ε₀, as a mean over directions, is 0.121. The longitudinal polar modes that screen most lie between 15 and 43 meV.", "Electrons, at M: the conductivity mass is 1.1, and α uses ⟨√m⟩² = 1.2. Summed over the polar modes, α is 2.97, and with a mean phonon of 29 meV the length √(ħ/2mω) is 10.6 Å. The polaron is bound by 90.5 meV, and its mass is 2.1. By direction and band, the masses run from about 0.62 to 2.0 or more, so one mass stands for them only roughly.", "Holes, at A: the conductivity mass is 0.65, and α uses ⟨√m⟩² = 0.62, over 2 bands. Summed over the polar modes, α is 2.15, and with a mean phonon of 29 meV the length √(ħ/2mω) is 14.5 Å. The polaron is bound by 64.8 meV, and its mass is 0.99. The bands' mixing, which is left out, would make the polaron heavier.", "With so narrow a calculated gap, ε∞ and a light band's mass can be far off, and the polarons' values with them."]}, "run_times": {"this_property": ["r²SCAN DFPT Γ-point phonons, permittivity and Born charges with their ground state (7 atoms, 108 k-points, further k-points of its own for the field's response): 22 s on 16 vCPUs (Intel Xeon).", "r²SCAN single point with band energies, 2 runs (7 atoms, 75 k-points): 15 s (bands at 42 k-points) and 16 s (bands at 49 k-points) on 4 vCPUs (Intel Xeon).", "Together these used 7.9 vCPU-minutes."]}}